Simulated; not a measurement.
{"formula": "LuB2", "space_group": "P6/mmm", "property": "relaxed structure and ground state", "method": {"name": "rVV10", "program": "VASP 6.6.1", "in_general": "The crystal is relaxed with density functional theory in VASP, a plane-wave PAW code, using rVV10, a nonlocal van der Waals functional, with spin. DFT starts from a learned potential's guess (PET-MAD or PET-OMat) where that lies near the starting structure, and from the starting structure too where the guess goes far. A few collinear magnetic orders are tried wherever a moment survives, and the relaxation keeps the starting symmetry unless such an order lowers it. All this is at 0 K, for perfectly ordered crystals, without zero-point energy, spin–orbit coupling or a Hubbard U. VASP gives the energies, forces and stresses, and our own optimiser moves the atoms and the cell, with the stress corrected for the finite cutoff."}, "structure": {"cell": {"a": 3.237, "c": 3.725}, "sites": [["Lu", "1a", 0, 0, 0], ["B", "2d", "1/3", "2/3", 0.5]], "relaxed_in": "rVV10", "starting_structure": "a measured one from the Crystallography Open Database", "before_relaxation": {"space_group": "P6/mmm", "cell": {"a": 3.244, "c": 3.706}, "sites": [["Lu", "1a", 0, 0, 0], ["B", "2d", "1/3", "2/3", 0.5]]}}, "values": {"volume_Å3_per_atom": 11.27, "density_g_per_cm3": 9.66, "formation_energy_eV_per_atom": -0.631, "band_gap_eV": 0.0, "magnetic_order": "none"}, "measured": ["Measured at an unlisted temperature: a = 3.244 Å and c = 3.706 Å (High Temperatures-High Pressures 22, 453, 1990; COD 1510749). The relaxed volume is 0.1% larger."], "notes_on_the_results": {"notes": ["Relaxed LuB₂: space group P6/mmm, 3 atoms in the primitive cell, 11.27 Å³ per atom, 9.66 g/cm³", "Neighbours: Lu has 12 B at 2.64 Å and 6 Lu at 3.24 Å. B has 3 B at 1.87 Å and 6 Lu at 2.64 Å.", "Formation energy: −0.631 eV per atom, from hcp Lu (space group P6_3/mmc) and α-rhombohedral B (space group R-3m).", "Magnetism: no moments. No lower state came from starting with parallel spins.", "Band gap (rVV10): none, so it is a metal. The density of states at the Fermi level, averaged over about 0.1 eV, is 0.30 per eV per atom."]}, "run_times": {"this_calculation": ["VASP, rVV10 single point, 3 runs (3 atoms, light settings): from 14 s (180 k-points, spin-polarised) to 18 s (900 k-points, spin-polarised) on 16 vCPUs (AMD EPYC), summing to 47 s.", "The learned potential PET-OMat, finite-difference Hessian to precondition DFT's relaxation, 2 runs (3 atoms): 9 to 11 s each on 4 vCPUs (AMD EPYC).", "VASP, rVV10 relaxation, 2 runs (3 atoms): 61 s (648 k-points, 5 steps) and 86 s (4,046 k-points, 3 steps) on 16 vCPUs.", "VASP, rVV10 single point with band energies (3 atoms, 1,584 k-points, bands at 248 k-points): 33 s on 16 vCPUs (AMD EPYC).", "Together these used 62 vCPU-minutes."]}}